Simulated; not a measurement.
{"formula": "OsGe2", "space_group": "C2/m", "property": "relaxed structure and ground state", "method": {"name": "r²SCAN", "program": "ABINIT 10.8.3", "in_general": "The crystal is relaxed with density functional theory in ABINIT, a plane-wave PAW code, using r²SCAN, a meta-GGA functional, with spin. DFT starts from a learned potential's guess (PET-MAD or PET-OMat) where that lies near the starting structure, and from the starting structure too where the guess goes far. A few collinear magnetic orders are tried wherever a moment survives, and the relaxation keeps the starting symmetry unless such an order lowers it. All this is at 0 K, for perfectly ordered crystals, without zero-point energy, spin–orbit coupling, a Hubbard U or long-range dispersion forces. ABINIT's PAW files are the JTH set, which was made with PBE."}, "structure": {"cell": {"a": 9.011, "b": 3.118, "c": 7.719, "beta": 119.21}, "sites": [["Os", "4i", 0.1545, 0, 0.2011], ["Ge", "4i", 0.144, 0, 0.5322], ["Ge", "4i", 0.3988, 0, 0.1086]], "relaxed_in": "r²SCAN", "starting_structure": "a calculated one from the Materials Project", "before_relaxation": {"space_group": "C2/m", "cell": {"a": 9.001, "b": 3.114, "c": 7.716, "beta": 119.21}, "sites": [["Os", "4i", 0.1547, 0, 0.2014], ["Ge", "4i", 0.1439, 0, 0.532], ["Ge", "4i", 0.3987, 0, 0.1086]]}}, "values": {"volume_Å3_per_atom": 15.78, "density_g_per_cm3": 11.77, "formation_energy_eV_per_atom": -0.06, "band_gap_eV": 0.0, "magnetic_order": "none"}, "notes_on_the_results": {"notes": ["Relaxed OsGe₂: space group C2/m, 6 atoms in the primitive cell, 15.78 Å³ per atom, 11.77 g/cm³", "Neighbours: Os has 8 Ge at 2.51 to 2.69 Å and 3 Os (1 at 2.99 and 2 at 3.12 Å). Ge1 has 3 Ge (1 at 2.39 and 2 at 2.69 Å) and 3 Os (2 at 2.51 and 1 at 2.60 Å). Ge2 has 5 Os (2 at 2.58, 1 at 2.62 and 2 at 2.69 Å) and 3 Ge (2 at 2.84 and 1 at 3.02 Å).", "Formation energy: −0.060 eV per atom, from hcp Os (space group P6_3/mmc) and Ge (space group Fd-3m).", "Magnetism: no moments. No lower state came from starting with parallel spins.", "Band gap (r²SCAN): none, as the valence and conduction bands overlap, by at least 0.08 eV. The density of states at the Fermi level, averaged over about 0.1 eV, is 0.09 per eV per atom."]}, "run_times": {"this_calculation": ["ABINIT, r²SCAN single point, 4 runs (6 atoms): from 2.9 min (48 k-points, spin-polarised, light settings) to 6.8 min (240 k-points, spin-polarised, light settings) on 16 vCPUs, summing to 18 min.", "The learned potential PET-OMat, finite-difference Hessian to precondition DFT's relaxation, 2 runs (6 atoms): 9 to 10 s each on 4 vCPUs (AMD EPYC).", "ABINIT, r²SCAN relaxation, 2 runs (6 atoms): 4.9 min (108 k-points, 3 steps) and 5.6 min (240 k-points, 2 steps) on 16 vCPUs (AMD EPYC).", "ABINIT, r²SCAN single point with band energies (6 atoms, 525 k-points, bands at 1,480 k-points): 14 min on 16 vCPUs (AMD EPYC).", "Together these used 11 vCPU-hours."]}}